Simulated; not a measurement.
{"subject": "A step of wet etching: the Zn–S bond of Zn(OH)(H₂O)₂–SH, attacked in water by H₃PO₄, with 3 further water molecules", "context": "The cluster is a free molecule that stands for one site of ZnS, with no lattice to hold it. A metal starts with at most four neighbours here, fewer than it has in many solids, and so may react far more easily than its film. Its levels include its uptake of water, which is taken to be fast, so they aren't like for like with a nonmetal's. It can take up only the case's own few waters, which it shares with any second metal, so it may still have too few. The etchant is met in hot phosphoric acid. Clusters and etchants are crossed systematically, so this needn't be a workable etch, and one step's rate isn't a film's etch rate.", "cluster_smiles": "[OH][Zn:1](<-[OH2])(<-[OH2])[SH:2]", "etchant_smiles": "[OH:3]P(O)(O)=O", "numbered_atoms": "1 is the centre, 2 leaves it, and 3 or an atom like it attacks. Protons on N, O, S and halogens are free to move, so the names are of the starting forms.", "total_charge": 0, "method": {"search": "A learned potential (OrbMol-v2), with a correction for the solvent that we fitted to DFT, searched at random for the complexes, intermediates and saddles, with protons passing directly or by way of the other molecules. It kept only paths on which the named etchant breaks the named bond, though a water may bind the centre too, and which leave the cluster's other bonds whole. So an attack by another of the molecules, on another bond or on a capping group may be faster. Most of that search ran on a quicker network that we taught to copy the potential, which then refined the lowest. A second search tried more of the waters on each metal, and other ways of sharing them and their protons, at the minima and saddles of the likelier paths, and a third did so again at those that then seemed to decide the barrier. DFT converged those that seemed clearly lower, and ωB97M-V chose among them. B3LYP-D4 binds each of a metal's ligands about 10 kJ/mol more weakly than ωB97M-V. That, and its liking for H₃O⁺, were then allowed for in choosing those forms, the paths and the side wells. All structures are closed shells, so no path by way of radicals, or of the solid's own electrons and holes, was searched.", "structures_and_vibrations": "B3LYP-D4 in PySCF, in a C-PCM continuum of water with SMD's radii (but at least 2 Å for metals), then converged the lowest candidates, followed each saddle downhill to both its ends by relaxations in short steps, and gave the vibrations, by differences of its forces. Its basis is def2-SVP on H to F, and def2-TZVP on heavier atoms without the main groups' f functions, with diffuse functions on N, chalcogens and halogens. Every structure, vibration and energy here is from DFT or beyond. ", "energies": "Final energies are single points by PySCF, in the def2-TZVPD basis with density fitting, in SMD's continuum of water at 25 °C, with SMD18's radii for Br and I and at least 2 Å for each metal. Elements past Kr have def2's scalar-relativistic core potentials, and there is no other relativity, no spin–orbit coupling and no counterpoise correction. The second continuum is C-PCM, with 1.2 times the van der Waals radii (1.32 Å for H, and at least 2.4 Å for metals) and no surface tensions. The values in a vacuum are on the same structures. There most ions with two or more negative charges don't bind their last electrons, which only the basis holds in. CCSD(T) is a composite estimate of its basis limit in a vacuum, with ωB97M-V's solvation energy added: Hartree–Fock in quadruple zeta, MP2's correlation extrapolated from triple and quadruple zeta (both by PySCF), and Psi4's DLPNO-CCSD(T) less its local MP2 in triple zeta, with its normal cut-offs, but for a tight one on pairs and looser ones on triples. The bases are jun-cc-pV(n+d)Z for H, B to F and Al to Cl, cc-pwCVnZ for the d block, and aug-cc-pwCVnZ less its highest diffuse shell for the heavier p block, with core potentials from Cu on. The d block's outer cores and the heavier p block's d shells are correlated, and other cores are frozen. On 14 small reactions of ours, the local approximation was 0.014 eV (0.6% of their mean size) from canonical CCSD(T) on average, and at most 0.04 eV (3%), and bound every complex a little too weakly.", "charges_and_bond_orders": "Charges, Wiberg's bond orders (both in intrinsic atomic orbitals) and frontier levels are ωB97M-V's in SMD. Atoms are numbered by their lines in that point's own structure, and angles are in degrees.", "free_energies": "A free energy adds to each method's energy the zero-point and thermal terms of a rigid rotor and harmonic oscillator, with Grimme's free-rotor entropy for soft modes, at 1 mol/L. Each state is the lowest arrangement that was found for it, with no symmetry number or entropy of conformers, so values are for one bond. Changes of conformer and of hydrogen bonds, the moves of protons away from an intermediate's centre or within the reactants' and products' complexes, and a metal's uptake of water are all taken to be fast.", "barriers_and_rates": "The barrier is the largest rise in free energy along the path, from the separate reactants, their complex, or any intermediate that is reached before that rise's top. B3LYP-D4, with estimated thermal terms, judges which minima off the path are so reached. But where such a minimum seemed deep enough to raise the barrier, and its way in lay within about 30 kJ/mol of that top, ωB97M-V at 25 °C settles it for all methods. Every method's barrier is along the path that is lowest by ωB97M-V, which needn't be its own lowest. Rates are Eyring's, with no tunnelling or recrossing. The continuum is that of pure water at 25 °C at every temperature, which is a rough stand-in for a hot or concentrated bath, and its own entropy is counted in the energy. Bringing molecules together costs a gas's entropy here, so a barrier from the separate reactants probably grows too fast with temperature, by roughly 15 kJ/mol in 100 K, and these rates give no reliable activation energy."}, "known_errors": "These calculations missed their check against measurements, in every method. On 31 measured rates of molecules in water, ωB97M-V's barriers are 13 kJ/mol (17%) off on average, which is over a hundredfold in rate. It orders 49 of 53 clearly different pairs of molecules' rates rightly, but its differences are about as far off as the measured ones are large. Against 19 etch rates of Si, Ge and their compounds, each taken as one site's barrier, it's 27 kJ/mol (30%) off, and orders only 16 of 21 clear pairs rightly, so it doesn't predict selectivities. Its 22 activation energies are 30 kJ/mol (51%) too low on average. No molecule tested an oxidation, fluoride's attack on Si, or any bond of Si or Ge but Si–O, and nothing tested HfO₂, ZrO₂, a low-k film or any III–V compound but AlN. For metals, ωB97M-V's barriers are 15 kJ/mol (29%) too low on average for eight exchanges on dissolved Al and Ga. Against nine etch rates of metals' oxides they are 44 (54%) too low, and order only 8 of 14 clear pairs rightly. In our own tests, three new searches in place of the one, with an earlier and less thorough way of following them up, moved 102 barriers by 4 kJ/mol (6%) on average, 13 of them by over 10, and by at most 26. Converging and vibrating the structures again in a triple-zeta basis on every atom moved 21 smaller cases' barriers by 1.2 kJ/mol (1.4%) on average, and by at most 4. The forces leave out the grid's response. Adding it, on a finer grid, moved 34 structures' free energies by 0.3 kJ/mol on average (0.4% of a typical barrier), and by at most 3.", "separate_reactants": {"about": "The zero of every level is the cluster alone at 1 mol/L, and the etchant together with its waters at 1 mol/L, each in the continuum. Its metal has taken up no more water there, so the other levels include any that it then binds.", "cluster": {"centre": "Zn2", "centre's_charge": 1.46, "centre's_neighbours": [{"atoms": "Zn2–S5", "group": "SH, which leaves", "length_ang": 2.273, "bond_order": 0.38, "charge": -0.83, "hydrogen_bonds_accepted": 0}, {"atoms": "Zn2–O1", "group": "OH", "length_ang": 1.907, "bond_order": 0.23, "charge": -1.22, "hydrogen_bonds_accepted": 0, "angle_from_the_leaving_atom": 132}, {"atoms": "Zn2–O3", "group": "OH₂", "length_ang": 2.135, "bond_order": 0.09, "charge": -0.81, "hydrogen_bonds_accepted": 0, "angle_from_the_leaving_atom": 114}, {"atoms": "Zn2–O4", "group": "OH₂", "length_ang": 2.138, "bond_order": 0.09, "charge": -0.81, "hydrogen_bonds_accepted": 0, "angle_from_the_leaving_atom": 108}], "highest_filled_eV": -8.79, "lowest_empty_eV": 0.65}, "etchant_with_its_waters": {"molecules": "H₃PO₄ + 3 H₂O", "highest_filled_eV": -11.023, "imaginary_modes_counted_as_real_per_cm": ["14i"]}}, "mechanism": "binding first: the metal takes a new group, beside its waters or in place of one, and the bond breaks afterwards", "lowest_path_found": [{"point": "the reactants' complex", "molecules": "ZnH₇SO₃⁺ + H₂PO₄⁻ + 3 H₂O", "free_energy_at_25_C_kJ_per_mol": {"ωB97M-V": -36.5, "PBE0-D3(BJ)": -48.3, "r²SCAN-D4": -46.3, "LC-ωPBE-D3(BJ)": -37.8, "ωB97M-V in C-PCM": -47.6}, "energy_without_thermal_terms_by_ωB97M-V_kJ_per_mol": -123.2, "centre": "Zn2", "centre's_charge": 1.48, "centre's_neighbours": [{"atoms": "Zn2–S5", "group": "SH, which leaves", "length_ang": 2.273, "bond_order": 0.39, "charge": -0.76, "hydrogen_bonds_accepted": 1}, {"atoms": "Zn2–O1", "group": "OH₂", "length_ang": 2.059, "bond_order": 0.12, "charge": -0.85, "hydrogen_bonds_accepted": 0, "angle_from_the_leaving_atom": 112}, {"atoms": "Zn2–O3", "group": "OH₂", "length_ang": 2.041, "bond_order": 0.13, "charge": -0.83, "hydrogen_bonds_accepted": 0, "angle_from_the_leaving_atom": 127}, {"atoms": "Zn2–O4", "group": "OH₂", "length_ang": 2.032, "bond_order": 0.14, "charge": -0.87, "hydrogen_bonds_accepted": 0, "angle_from_the_leaving_atom": 115}]}, {"point": "saddle 1", "what": "Between the two ends of its descents, Zn2–O8 forms.", "unstable_mode_per_cm": "92i", "that_mode_mostly_changes": ["Zn2–O8"], "free_energy_at_25_C_kJ_per_mol": {"ωB97M-V": -24.4, "PBE0-D3(BJ)": -29.0, "r²SCAN-D4": -31.5, "LC-ωPBE-D3(BJ)": -20.9, "ωB97M-V in C-PCM": -34.8}, "energy_without_thermal_terms_by_ωB97M-V_kJ_per_mol": -113.3, "centre": "Zn2", "centre's_charge": 1.47, "centre's_neighbours": [{"atoms": "Zn2–S5", "group": "SH, which leaves", "length_ang": 2.276, "bond_order": 0.38, "charge": -0.77, "hydrogen_bonds_accepted": 1}, {"atoms": "Zn2–O1", "group": "OH₂", "length_ang": 2.061, "bond_order": 0.13, "charge": -0.85, "hydrogen_bonds_accepted": 0, "angle_from_the_leaving_atom": 121}, {"atoms": "Zn2–O3", "group": "OH₂", "length_ang": 2.14, "bond_order": 0.1, "charge": -0.83, "hydrogen_bonds_accepted": 0, "angle_from_the_leaving_atom": 110}, {"atoms": "Zn2–O4", "group": "OH₂", "length_ang": 2.08, "bond_order": 0.12, "charge": -0.84, "hydrogen_bonds_accepted": 0, "angle_from_the_leaving_atom": 126}, {"atoms": "Zn2–O8", "group": "O(P)", "length_ang": 2.532, "bond_order": 0.04, "charge": -1.1, "hydrogen_bonds_accepted": 1, "angle_from_the_leaving_atom": 90}]}, {"point": "intermediate 1", "what": "an intermediate with the bond whole, and a new group other than water on the metal", "molecules": "ZnH₇PSO₆ + 4 H₂O", "free_energy_at_25_C_kJ_per_mol": {"ωB97M-V": -55.7, "PBE0-D3(BJ)": -67.3, "r²SCAN-D4": -64.9, "LC-ωPBE-D3(BJ)": -59.0, "ωB97M-V in C-PCM": -66.7}, "energy_without_thermal_terms_by_ωB97M-V_kJ_per_mol": -136.0, "centre": "Zn2", "centre's_charge": 1.48, "centre's_neighbours": [{"atoms": "Zn2–S5", "group": "SH, which leaves", "length_ang": 2.284, "bond_order": 0.37, "charge": -0.77, "hydrogen_bonds_accepted": 1}, {"atoms": "Zn2–O1", "group": "OH₂", "length_ang": 2.046, "bond_order": 0.12, "charge": -0.85, "hydrogen_bonds_accepted": 0, "angle_from_the_leaving_atom": 117}, {"atoms": "Zn2–O3", "group": "OH₂", "length_ang": 2.06, "bond_order": 0.12, "charge": -0.84, "hydrogen_bonds_accepted": 0, "angle_from_the_leaving_atom": 113}, {"atoms": "Zn2–O8", "group": "O(P)", "length_ang": 1.97, "bond_order": 0.15, "charge": -1.16, "hydrogen_bonds_accepted": 0, "angle_from_the_leaving_atom": 121}]}, {"point": "saddle 2", "what": "Between the two ends of its descents, Zn2–S5 breaks.", "unstable_mode_per_cm": "106i", "that_mode_mostly_changes": ["Zn2–S5"], "free_energy_at_25_C_kJ_per_mol": {"ωB97M-V": -0.2, "PBE0-D3(BJ)": -10.8, "r²SCAN-D4": -11.4, "LC-ωPBE-D3(BJ)": -0.1, "ωB97M-V in C-PCM": -13.8}, "energy_without_thermal_terms_by_ωB97M-V_kJ_per_mol": -76.5, "centre": "Zn2", "centre's_charge": 1.56, "centre's_neighbours": [{"atoms": "Zn2–S5", "group": "SH, which leaves", "length_ang": 3.22, "bond_order": 0.05, "charge": -0.77, "hydrogen_bonds_accepted": 3}, {"atoms": "Zn2–O1", "group": "OH₂", "length_ang": 2.018, "bond_order": 0.16, "charge": -0.84, "hydrogen_bonds_accepted": 0, "angle_from_the_leaving_atom": 74}, {"atoms": "Zn2–O3", "group": "OH₂", "length_ang": 2.001, "bond_order": 0.16, "charge": -0.84, "hydrogen_bonds_accepted": 0, "angle_from_the_leaving_atom": 88}, {"atoms": "Zn2–O4", "group": "OH₂", "length_ang": 2.051, "bond_order": 0.13, "charge": -0.85, "hydrogen_bonds_accepted": 0, "angle_from_the_leaving_atom": 172}, {"atoms": "Zn2–O9", "group": "O(P)", "length_ang": 1.951, "bond_order": 0.18, "charge": -1.14, "hydrogen_bonds_accepted": 0, "angle_from_the_leaving_atom": 81}], "other_imaginary_modes_counted_as_real_per_cm": ["12i"]}, {"point": "the products' complex", "molecules": "ZnH₁₁PO₉ + H₂S + H₂O", "free_energy_at_25_C_kJ_per_mol": {"ωB97M-V": -14.8, "PBE0-D3(BJ)": -6.9, "r²SCAN-D4": -20.7, "LC-ωPBE-D3(BJ)": -9.6, "ωB97M-V in C-PCM": -17.5}, "energy_without_thermal_terms_by_ωB97M-V_kJ_per_mol": -85.0, "centre": "Zn2", "centre's_charge": 1.56, "centre's_neighbours": [{"atoms": "Zn2–S5", "group": "SH₂, which leaves", "length_ang": 4.421, "bond_order": 0, "charge": -0.25, "hydrogen_bonds_accepted": 1}, {"atoms": "Zn2–O1", "group": "OH₂", "length_ang": 2.177, "bond_order": 0.1, "charge": -0.83, "hydrogen_bonds_accepted": 0}, {"atoms": "Zn2–O3", "group": "OH₂", "length_ang": 2.146, "bond_order": 0.11, "charge": -0.8, "hydrogen_bonds_accepted": 0}, {"atoms": "Zn2–O4", "group": "OH₂", "length_ang": 2.165, "bond_order": 0.11, "charge": -0.83, "hydrogen_bonds_accepted": 0}, {"atoms": "Zn2–O10", "group": "O(P)", "length_ang": 2.048, "bond_order": 0.14, "charge": -1.13, "hydrogen_bonds_accepted": 1}, {"atoms": "Zn2–O12", "group": "OH₂", "length_ang": 2.135, "bond_order": 0.11, "charge": -0.83, "hydrogen_bonds_accepted": 0}, {"atoms": "Zn2–O13", "group": "OH₂", "length_ang": 2.153, "bond_order": 0.1, "charge": -0.8, "hydrogen_bonds_accepted": 0}]}], "barrier": {"at_25_C_kJ_per_mol": {"ωB97M-V": 55.5, "PBE0-D3(BJ)": 60.4, "r²SCAN-D4": 53.5, "LC-ωPBE-D3(BJ)": 58.9, "ωB97M-V in C-PCM": 53.0}, "range_over_the_methods_kJ_per_mol": 7.4, "that_range_as_percent_of_ωB97M-V's_barrier": 13, "by_ωB97M-V_it_runs": "from intermediate 1 to saddle 2", "its_parts_by_ωB97M-V_kJ_per_mol": {"energy_in_a_vacuum": 37.4, "the_continuum": 22.1, "zero_point_energy": -5.4, "thermal_enthalpy": -0.9, "minus_T_times_entropy": 2.3}, "the_same_rise_by_the_structures'_B3LYP-D4_kJ_per_mol": 64.8}, "rates": [{"celsius": 25, "barrier_by_ωB97M-V_kJ_per_mol": 55.5, "log10_of_the_rate_per_second_with_1_mol_per_L_of_etchant": {"ωB97M-V": 3.1, "PBE0-D3(BJ)": 2.2, "r²SCAN-D4": 3.4, "LC-ωPBE-D3(BJ)": 2.5, "ωB97M-V in C-PCM": 3.5}}, {"celsius": 80, "barrier_by_ωB97M-V_kJ_per_mol": 55.9, "log10_of_the_rate_per_second_with_1_mol_per_L_of_etchant": {"ωB97M-V": 4.6, "PBE0-D3(BJ)": 4.1, "r²SCAN-D4": 4.9, "LC-ωPBE-D3(BJ)": 4.1, "ωB97M-V in C-PCM": 5.0}}, {"celsius": 160, "barrier_by_ωB97M-V_kJ_per_mol": 56.7, "log10_of_the_rate_per_second_with_1_mol_per_L_of_etchant": {"ωB97M-V": 6.1, "PBE0-D3(BJ)": 6.0, "r²SCAN-D4": 6.4, "LC-ωPBE-D3(BJ)": 5.7, "ωB97M-V in C-PCM": 6.4}}], "another_path": {"mechanism": "binding first: the metal takes a new group, beside its waters or in place of one, and the bond breaks afterwards", "points": ["the reactants' complex", "saddle 1", "intermediate 1", {"point": "saddle 3", "what": "Between the two ends of its descents, H19 moves from O13 to S5 and H28 moves from O8 to O13.", "unstable_mode_per_cm": "353i", "that_mode_mostly_changes": ["O13–H19", "S5–H19"], "free_energy_at_25_C_kJ_per_mol": {"ωB97M-V": 10.6, "PBE0-D3(BJ)": -7.9, "r²SCAN-D4": -14.6, "LC-ωPBE-D3(BJ)": 0.4, "ωB97M-V in C-PCM": 5.4}, "energy_without_thermal_terms_by_ωB97M-V_kJ_per_mol": -66.0, "centre": "Zn2", "centre's_charge": 1.51, "centre's_neighbours": [{"atoms": "Zn2–S5", "group": "SH₂, which leaves", "length_ang": 2.367, "bond_order": 0.27, "charge": -0.39, "hydrogen_bonds_accepted": 0}, {"atoms": "Zn2–O1", "group": "OH₂", "length_ang": 2.016, "bond_order": 0.15, "charge": -0.87, "hydrogen_bonds_accepted": 0, "angle_from_the_leaving_atom": 105}, {"atoms": "Zn2–O3", "group": "OH₂", "length_ang": 2.019, "bond_order": 0.14, "charge": -0.84, "hydrogen_bonds_accepted": 0, "angle_from_the_leaving_atom": 126}, {"atoms": "Zn2–O10", "group": "O(P)", "length_ang": 1.948, "bond_order": 0.17, "charge": -1.18, "hydrogen_bonds_accepted": 0, "angle_from_the_leaving_atom": 107}], "other_changing_bonds": [{"atoms": "S5–H19", "length_ang": 1.501, "bond_order": 0.7}, {"atoms": "O13–H19", "length_ang": 1.434, "bond_order": 0.25}]}, {"point": "intermediate 2", "what": "an intermediate with the bond whole, and a new group other than water on the metal", "molecules": "ZnH₁₁PSO₈ + 2 H₂O", "free_energy_at_25_C_kJ_per_mol": {"ωB97M-V": -9.4, "PBE0-D3(BJ)": -1.1, "r²SCAN-D4": -14.7, "LC-ωPBE-D3(BJ)": -4.6, "ωB97M-V in C-PCM": -17.9}, "energy_without_thermal_terms_by_ωB97M-V_kJ_per_mol": -83.2, "centre": "Zn2", "centre's_charge": 1.54, "centre's_neighbours": [{"atoms": "Zn2–S5", "group": "SH₂, which leaves", "length_ang": 2.689, "bond_order": 0.11, "charge": -0.2, "hydrogen_bonds_accepted": 0}, {"atoms": "Zn2–O1", "group": "OH₂", "length_ang": 2.157, "bond_order": 0.11, "charge": -0.82, "hydrogen_bonds_accepted": 0, "angle_from_the_leaving_atom": 91}, {"atoms": "Zn2–O3", "group": "OH₂", "length_ang": 2.14, "bond_order": 0.11, "charge": -0.84, "hydrogen_bonds_accepted": 0, "angle_from_the_leaving_atom": 173}, {"atoms": "Zn2–O8", "group": "O(P)", "length_ang": 2.013, "bond_order": 0.15, "charge": -1.17, "hydrogen_bonds_accepted": 0, "angle_from_the_leaving_atom": 85}, {"atoms": "Zn2–O11", "group": "OH₂", "length_ang": 2.144, "bond_order": 0.11, "charge": -0.83, "hydrogen_bonds_accepted": 0, "angle_from_the_leaving_atom": 91}, {"atoms": "Zn2–O12", "group": "OH₂", "length_ang": 2.147, "bond_order": 0.11, "charge": -0.8, "hydrogen_bonds_accepted": 0, "angle_from_the_leaving_atom": 86}]}, {"point": "saddle 4", "what": "Between the two ends of its descents, Zn2–S5 breaks.", "unstable_mode_per_cm": "72i", "that_mode_mostly_changes": ["Zn2–S5"], "free_energy_at_25_C_kJ_per_mol": {"ωB97M-V": -5.8, "PBE0-D3(BJ)": 0.0, "r²SCAN-D4": -10.3, "LC-ωPBE-D3(BJ)": -3.3, "ωB97M-V in C-PCM": -6.9}, "energy_without_thermal_terms_by_ωB97M-V_kJ_per_mol": -75.9, "centre": "Zn2", "centre's_charge": 1.56, "centre's_neighbours": [{"atoms": "Zn2–S5", "group": "SH₂, which leaves", "length_ang": 3.19, "bond_order": 0.04, "charge": -0.23, "hydrogen_bonds_accepted": 0}, {"atoms": "Zn2–O1", "group": "OH₂", "length_ang": 2.109, "bond_order": 0.13, "charge": -0.85, "hydrogen_bonds_accepted": 0, "angle_from_the_leaving_atom": 86}, {"atoms": "Zn2–O3", "group": "OH₂", "length_ang": 2.1, "bond_order": 0.11, "charge": -0.84, "hydrogen_bonds_accepted": 0, "angle_from_the_leaving_atom": 179}, {"atoms": "Zn2–O10", "group": "O(P)", "length_ang": 1.989, "bond_order": 0.17, "charge": -1.17, "hydrogen_bonds_accepted": 0, "angle_from_the_leaving_atom": 77}, {"atoms": "Zn2–O12", "group": "OH₂", "length_ang": 2.127, "bond_order": 0.11, "charge": -0.8, "hydrogen_bonds_accepted": 0, "angle_from_the_leaving_atom": 85}, {"atoms": "Zn2–O13", "group": "OH₂", "length_ang": 2.091, "bond_order": 0.12, "charge": -0.83, "hydrogen_bonds_accepted": 0, "angle_from_the_leaving_atom": 83}]}, "the products' complex"], "barrier_at_25_C_kJ_per_mol": {"ωB97M-V": 66.3, "PBE0-D3(BJ)": 67.3, "r²SCAN-D4": 54.6, "LC-ωPBE-D3(BJ)": 59.4, "ωB97M-V in C-PCM": 72.2}}, "a_third_path": {"mechanism": "binding first: the metal takes a new group, beside its waters or in place of one, and the bond breaks afterwards", "points": ["the reactants' complex", "saddle 1", "intermediate 1", {"point": "saddle 5", "what": "Between the two ends of its descents, H26 moves from O8 to O12, H27 moves from O12 to O13 and H28 moves from O13 to O10.", "unstable_mode_per_cm": "520i", "that_mode_mostly_changes": ["O12–H27", "O13–H27"], "free_energy_at_25_C_kJ_per_mol": {"ωB97M-V": -16.7, "PBE0-D3(BJ)": -33.1, "r²SCAN-D4": -35.6, "LC-ωPBE-D3(BJ)": -23.1, "ωB97M-V in C-PCM": -13.5}, "energy_without_thermal_terms_by_ωB97M-V_kJ_per_mol": -88.7, "centre": "Zn2", "centre's_charge": 1.47, "centre's_neighbours": [{"atoms": "Zn2–S5", "group": "SH, which leaves", "length_ang": 2.264, "bond_order": 0.39, "charge": -0.83, "hydrogen_bonds_accepted": 0}, {"atoms": "Zn2–O1", "group": "OH₂", "length_ang": 2.073, "bond_order": 0.12, "charge": -0.85, "hydrogen_bonds_accepted": 0, "angle_from_the_leaving_atom": 121}, {"atoms": "Zn2–O3", "group": "OH₂", "length_ang": 2.047, "bond_order": 0.13, "charge": -0.86, "hydrogen_bonds_accepted": 0, "angle_from_the_leaving_atom": 117}, {"atoms": "Zn2–O10", "group": "O(P)", "length_ang": 2.0, "bond_order": 0.13, "charge": -1.1, "hydrogen_bonds_accepted": 1, "angle_from_the_leaving_atom": 118}], "other_changing_bonds": [{"atoms": "O8–H26", "length_ang": 1.568, "bond_order": 0.17}, {"atoms": "O10–H28", "length_ang": 1.461, "bond_order": 0.22}, {"atoms": "O12–H26", "length_ang": 1.023, "bond_order": 0.66}, {"atoms": "O12–H27", "length_ang": 1.279, "bond_order": 0.36}, {"atoms": "O13–H27", "length_ang": 1.152, "bond_order": 0.48}, {"atoms": "O13–H28", "length_ang": 1.051, "bond_order": 0.61}]}, {"point": "intermediate 3", "what": "an intermediate with the bond whole, and a new group other than water on the metal", "molecules": "ZnH₇PSO₆ + 4 H₂O", "free_energy_at_25_C_kJ_per_mol": {"ωB97M-V": -28.8, "PBE0-D3(BJ)": -39.6, "r²SCAN-D4": -37.5, "LC-ωPBE-D3(BJ)": -30.4, "ωB97M-V in C-PCM": -33.3}, "energy_without_thermal_terms_by_ωB97M-V_kJ_per_mol": -108.7, "centre": "Zn2", "centre's_charge": 1.47, "centre's_neighbours": [{"atoms": "Zn2–S5", "group": "SH, which leaves", "length_ang": 2.253, "bond_order": 0.41, "charge": -0.82, "hydrogen_bonds_accepted": 0}, {"atoms": "Zn2–O1", "group": "OH₂", "length_ang": 2.045, "bond_order": 0.13, "charge": -0.85, "hydrogen_bonds_accepted": 0, "angle_from_the_leaving_atom": 123}, {"atoms": "Zn2–O3", "group": "OH₂", "length_ang": 2.019, "bond_order": 0.14, "charge": -0.86, "hydrogen_bonds_accepted": 0, "angle_from_the_leaving_atom": 121}, {"atoms": "Zn2–O10", "group": "OH(P)", "length_ang": 2.098, "bond_order": 0.1, "charge": -0.94, "hydrogen_bonds_accepted": 0, "angle_from_the_leaving_atom": 114}]}, {"point": "saddle 6", "what": "Between the two ends of its descents, H19 moves from O13 to S5 and H28 moves from O10 to O13.", "unstable_mode_per_cm": "934i", "that_mode_mostly_changes": ["O13–H19", "S5–H19"], "free_energy_at_25_C_kJ_per_mol": {"ωB97M-V": 12.7, "PBE0-D3(BJ)": 6.3, "r²SCAN-D4": -9.3, "LC-ωPBE-D3(BJ)": 12.5, "ωB97M-V in C-PCM": 7.3}, "energy_without_thermal_terms_by_ωB97M-V_kJ_per_mol": -56.2, "centre": "Zn2", "centre's_charge": 1.52, "centre's_neighbours": [{"atoms": "Zn2–S5", "group": "SH₂, which leaves", "length_ang": 2.487, "bond_order": 0.21, "charge": -0.52, "hydrogen_bonds_accepted": 0}, {"atoms": "Zn2–O1", "group": "OH₂", "length_ang": 2.18, "bond_order": 0.1, "charge": -0.83, "hydrogen_bonds_accepted": 0, "angle_from_the_leaving_atom": 92}, {"atoms": "Zn2–O3", "group": "OH₂", "length_ang": 2.221, "bond_order": 0.09, "charge": -0.82, "hydrogen_bonds_accepted": 0, "angle_from_the_leaving_atom": 170}, {"atoms": "Zn2–O4", "group": "OH₂", "length_ang": 2.138, "bond_order": 0.11, "charge": -0.83, "hydrogen_bonds_accepted": 0, "angle_from_the_leaving_atom": 96}, {"atoms": "Zn2–O10", "group": "O(P)", "length_ang": 2.099, "bond_order": 0.12, "charge": -1.1, "hydrogen_bonds_accepted": 1, "angle_from_the_leaving_atom": 97}, {"atoms": "Zn2–O12", "group": "OH₂", "length_ang": 2.19, "bond_order": 0.09, "charge": -0.8, "hydrogen_bonds_accepted": 0, "angle_from_the_leaving_atom": 90}], "other_changing_bonds": [{"atoms": "S5–H19", "length_ang": 1.591, "bond_order": 0.57}, {"atoms": "O10–H28", "length_ang": 1.541, "bond_order": 0.18}, {"atoms": "O13–H19", "length_ang": 1.285, "bond_order": 0.36}, {"atoms": "O13–H28", "length_ang": 1.025, "bond_order": 0.66}]}, "intermediate 2", "saddle 4", "the products' complex"], "barrier_at_25_C_kJ_per_mol": {"ωB97M-V": 68.4, "PBE0-D3(BJ)": 73.6, "r²SCAN-D4": 55.6, "LC-ωPBE-D3(BJ)": 71.4, "ωB97M-V in C-PCM": 74.0}}, "net_reaction": {"about": "That bond's reaction with the neutral reagent, between separate molecules in the continuum with no explicit water, each at 1 mol/L but for water, which is pure. The form of O=P(O)(O)[O][Zn]([OH])(<-[OH2])<-[OH2] that is used has O(P) and OH₂(Zn) in place of the named form's OH(P) and OH(Zn), since none was found that is clearly lower by ωB97M-V. Against eight measured equilibria, ωB97M-V's net reactions are 28 kJ/mol (109%) too favourable for the four in which HF replaces a borate's OH, and 6 (47%) off on average for the rest.", "smiles": "O=P(O)(O)O + [OH][Zn](<-[OH2])(<-[OH2])[SH] >> O=P(O)(O)[O][Zn]([OH])(<-[OH2])<-[OH2] + S", "free_energy_at_25_C_kJ_per_mol": {"ωB97M-V": -22.7, "PBE0-D3(BJ)": -21.2, "r²SCAN-D4": -22.9, "LC-ωPBE-D3(BJ)": -27.0, "CCSD(T)": -22.3, "ωB97M-V in C-PCM": -4.9}, "energy_without_thermal_terms_by_ωB97M-V_kJ_per_mol": -35.9}, "starts_in_the_search": 10113, "series": ["Zn(OH)(H₂O)₂ bound to a chalcogen, in which what changes is the group that leaves", "Zn(OH)(H₂O)₂–SH with each etchant"], "structures_ang": {"the separate cluster": ["O 1.222 1.195 1.432", "Zn 0.555 -0.050 0.150", "O -1.248 -0.610 1.148", "O -0.659 1.051 -1.223", "S 1.553 -1.743 -0.993", "H 2.184 1.270 1.370", "H -1.761 -1.293 0.685", "H -1.098 -0.965 2.040", "H -1.018 1.875 -0.853", "H -0.192 1.317 -2.032", "H 0.461 -2.047 -1.723"], "the reactants' complex": ["O 1.210 0.914 -0.883", "Zn 1.493 -1.116 -0.684", "O 3.146 -0.908 0.495", "O 0.048 -1.610 0.657", "S 1.349 -2.192 -2.680", "O -3.576 0.309 -2.224", "P -2.119 -0.136 -1.733", "O -2.190 -1.259 -0.737", "O -1.470 -0.658 -3.104", "O -1.434 1.130 -1.283", "O 2.286 1.336 1.645", "O -0.048 0.328 2.542", "O -1.824 1.902 1.295", "H 1.498 1.351 -0.051", "H 3.318 -1.645 1.104", "H 3.002 -0.098 1.058", "H 0.011 -0.961 1.409", "H -0.835 -1.528 0.193", "H 0.818 -3.320 -2.165", "H -4.153 -0.430 -2.484", "H 0.237 1.096 -1.003", "H -1.704 1.656 0.341", "H 1.485 1.052 2.154", "H 2.733 2.016 2.171", "H -0.737 0.940 2.158", "H -0.321 0.143 3.453", "H -0.618 -1.156 -2.985", "H -1.603 2.845 1.343"], "saddle 1": ["O 0.975 0.952 -0.438", "Zn 1.009 -1.047 0.064", "O 2.711 -0.646 1.299", "O -0.190 -1.319 1.742", "S 1.540 -2.641 -1.472", "O -3.725 -0.065 -0.655", "P -2.163 0.006 -1.012", "O -1.430 -1.238 -0.587", "O -2.172 0.100 -2.600", "O -1.675 1.299 -0.400", "O 1.785 1.796 2.061", "O -0.889 1.262 2.243", "O 0.093 -0.712 -3.680", "H 1.361 1.469 0.305", "H 2.850 -1.314 1.989", "H 2.538 0.205 1.771", "H -0.392 -0.422 2.117", "H -0.996 -1.516 1.214", "H 2.847 -2.320 -1.565", "H -4.171 -0.871 -0.966", "H 0.021 1.234 -0.482", "H 0.684 0.041 -3.839", "H 2.141 2.614 2.439", "H 0.832 1.750 2.312", "H -1.581 1.529 2.867", "H -1.279 1.346 1.336", "H -1.306 -0.204 -3.020", "H 0.582 -1.285 -3.041"], "intermediate 1": ["O 1.903 -0.481 2.164", "Zn 0.063 0.050 1.443", "O 0.361 2.069 1.163", "O 3.760 0.490 0.564", "S -1.748 -0.402 2.759", "O -1.517 0.629 -1.575", "P -0.171 -0.212 -1.730", "O 0.242 -0.730 -0.358", "O -0.516 -1.465 -2.641", "O 0.823 0.638 -2.458", "O -3.265 -0.721 -0.065", "O -2.399 -2.919 -1.505", "O 2.146 2.228 -0.794", "H 2.653 -0.108 1.605", "H 1.015 2.239 0.425", "H -0.443 2.560 0.931", "H 2.073 -0.197 3.076", "H 3.275 1.179 0.046", "H -1.471 -1.716 2.884", "H -4.201 -0.471 -0.022", "H 4.476 0.963 1.015", "H -1.202 -2.081 -2.230", "H -2.221 0.180 -1.025", "H -2.918 -0.648 0.859", "H -2.051 -3.598 -0.906", "H -2.784 -2.227 -0.916", "H 2.423 3.062 -1.203", "H 1.692 1.690 -1.504"], "saddle 2": ["O 0.198 -1.786 0.494", "Zn 0.997 -0.002 -0.008", "O 2.773 0.478 0.780", "O 1.617 -0.422 -1.918", "S -0.271 0.359 2.929", "O -2.239 2.900 -0.920", "P -1.721 1.437 -0.547", "O -2.240 0.529 -1.621", "O -0.209 1.487 -0.374", "O -2.382 1.097 0.850", "O -0.425 -0.107 -3.557", "O 2.831 -0.185 3.313", "O -1.857 -2.133 -1.108", "H -0.147 -1.624 1.394", "H 2.911 0.226 1.747", "H 3.529 0.124 0.283", "H 1.976 -1.314 -2.043", "H 0.874 -0.318 -2.588", "H -0.820 -0.755 3.458", "H -1.990 3.595 -0.286", "H -0.606 -1.983 -0.084", "H -1.717 0.849 1.582", "H -0.310 0.643 -4.160", "H -1.130 0.174 -2.921", "H 1.853 -0.039 3.392", "H 3.236 0.473 3.901", "H -2.090 -1.192 -1.307", "H -2.641 -2.509 -0.680"], "the products' complex": ["O 2.120 0.263 0.697", "Zn 0.169 -0.702 0.741", "O 1.047 -2.071 2.141", "O -0.468 0.559 2.382", "S 2.123 0.186 -3.124", "O -0.734 2.733 0.845", "P -0.248 2.146 -0.468", "O 1.233 2.340 -0.755", "O -0.997 2.896 -1.698", "O -0.635 0.649 -0.571", "O -3.101 -0.352 -0.750", "O -1.607 -1.878 0.901", "O 0.777 -1.918 -0.929", "H 2.419 0.551 1.574", "H 2.001 -2.204 2.016", "H 0.660 -2.961 2.121", "H 1.967 1.102 0.177", "H 0.212 0.686 3.060", "H 1.759 1.142 -2.219", "H -2.237 0.137 -0.810", "H -0.599 1.455 1.953", "H -1.964 2.916 -1.603", "H -3.254 -0.718 -1.634", "H 0.991 0.320 -3.847", "H -2.294 -1.448 0.325", "H -1.975 -1.868 1.798", "H 1.201 -1.372 -1.627", "H 1.437 -2.590 -0.696"], "saddle 3": ["O 0.233 -1.839 0.706", "Zn -1.269 -0.910 -0.265", "O -2.693 -0.690 1.148", "O 0.981 -0.265 2.716", "S -1.502 -2.076 -2.312", "O 0.612 1.822 1.067", "P 0.384 1.675 -0.429", "O 1.530 1.058 -1.216", "O 0.231 3.159 -1.067", "O -0.952 0.958 -0.719", "O 2.459 -1.418 -0.691", "O -1.827 1.493 2.344", "O 0.648 -0.348 -3.312", "H 0.473 -1.337 1.539", "H -2.784 -1.432 1.767", "H -2.421 0.115 1.694", "H 1.078 -1.801 0.170", "H 1.922 -0.397 2.907", "H -0.390 -1.223 -2.850", "H 2.214 -0.467 -0.843", "H 0.938 0.536 2.126", "H -0.428 3.706 -0.609", "H 3.232 -1.398 -0.106", "H -2.481 -1.288 -2.811", "H -1.635 1.402 3.290", "H -0.947 1.655 1.916", "H 1.397 -0.886 -3.618", "H 0.996 0.197 -2.541"], "intermediate 2": ["O 1.817 -0.430 1.678", "Zn -0.123 -0.704 0.777", "O -0.351 1.419 0.906", "O 2.279 1.785 0.131", "S 0.126 -3.377 0.937", "O -1.020 0.192 -2.395", "P 0.486 -0.042 -2.245", "O 0.776 -0.915 -1.011", "O 0.979 -0.906 -3.536", "O 1.334 1.211 -2.295", "O -2.027 -0.913 -0.186", "O -1.021 -0.815 2.724", "O -1.871 2.398 -1.126", "H 2.195 0.357 1.212", "H 0.532 1.806 0.711", "H -0.961 1.805 0.224", "H 1.786 -0.187 2.617", "H 2.016 1.607 -0.820", "H 1.461 -3.355 0.739", "H -2.713 -0.340 0.191", "H 2.916 2.514 0.118", "H 0.478 -1.730 -3.653", "H -1.809 -0.523 -1.083", "H 0.243 -3.596 2.264", "H -1.213 0.080 3.051", "H -1.870 -1.285 2.765", "H -1.617 1.617 -1.690", "H -2.829 2.328 -1.005"], "saddle 4": ["O -1.417 -1.166 1.722", "Zn -0.317 0.433 0.897", "O 1.551 -0.362 1.431", "O 2.439 1.707 -1.453", "S -3.138 1.633 0.012", "O -1.406 -2.523 -0.472", "P -0.662 -1.661 -1.486", "O 0.641 -2.245 -1.997", "O -1.586 -1.554 -2.827", "O -0.495 -0.218 -0.974", "O 2.671 -0.968 -0.915", "O -0.678 1.429 2.742", "O 0.405 2.260 0.179", "H -2.310 -0.952 2.033", "H 1.478 -1.149 1.993", "H 2.047 -0.652 0.615", "H -1.521 -1.784 0.923", "H 2.203 1.826 -2.385", "H -3.960 0.647 0.425", "H 3.497 -1.462 -1.020", "H 2.570 0.732 -1.341", "H -2.479 -1.222 -2.641", "H 1.947 -1.500 -1.372", "H -2.629 0.895 -0.995", "H 0.014 2.059 3.002", "H -0.769 0.821 3.495", "H 0.734 2.871 0.856", "H 1.170 2.103 -0.449"], "saddle 5": ["O -0.644 -2.015 2.269", "Zn 0.016 -1.940 0.305", "O -1.731 -1.375 -0.598", "O -2.854 0.382 1.165", "S 1.144 -3.683 -0.600", "O 0.420 0.283 2.850", "P 0.752 0.928 1.519", "O 1.910 1.902 1.512", "O -0.517 1.788 1.019", "O 0.970 -0.187 0.436", "O -0.999 0.151 -2.696", "O 2.636 2.697 -0.834", "O 1.725 0.670 -1.794", "H -0.257 -1.164 2.659", "H -2.226 -0.764 0.002", "H -1.506 -0.833 -1.404", "H -0.271 -2.752 2.777", "H -3.009 -0.003 2.044", "H 2.422 0.113 -2.181", "H -1.028 -0.292 -3.558", "H -3.671 0.856 0.944", "H -1.377 1.301 1.083", "H -0.058 0.374 -2.556", "H 0.043 -4.307 -1.069", "H 2.132 3.486 -1.093", "H 2.368 2.481 0.129", "H 2.183 1.667 -1.442", "H 1.426 0.236 -0.886"], "intermediate 3": ["O -0.659 -2.057 2.281", "Zn -0.066 -2.067 0.324", "O -1.731 -1.358 -0.571", "O -2.803 0.462 1.156", "S 1.128 -3.741 -0.599", "O 0.372 0.268 2.838", "P 0.760 0.952 1.559", "O 1.955 1.851 1.534", "O -0.463 1.781 0.960", "O 0.986 -0.260 0.487", "O -0.918 0.119 -2.632", "O 2.566 2.912 -0.888", "O 1.703 0.572 -1.853", "H -0.290 -1.199 2.662", "H -2.204 -0.730 0.028", "H -1.471 -0.822 -1.376", "H -0.294 -2.783 2.810", "H -2.966 0.115 2.048", "H 2.431 0.084 -2.268", "H -0.940 -0.328 -3.491", "H -3.608 0.948 0.915", "H -1.345 1.326 1.043", "H 0.035 0.302 -2.457", "H 0.129 -4.154 -1.406", "H 1.983 3.666 -1.061", "H 2.347 2.617 0.034", "H 2.053 1.483 -1.643", "H 1.310 0.042 -0.433"], "saddle 6": ["O 2.004 -1.261 0.708", "Zn -0.083 -1.064 0.110", "O -0.420 -0.234 2.142", "O -2.128 -0.583 -0.283", "S 0.291 -2.381 -1.967", "O 0.165 2.293 1.351", "P 1.135 1.872 0.254", "O 2.487 1.395 0.735", "O 1.446 3.151 -0.692", "O 0.452 0.814 -0.657", "O -2.432 1.936 0.620", "O -0.647 -2.892 1.176", "O 1.182 0.137 -2.992", "H 2.103 -1.646 1.593", "H -0.273 0.743 2.049", "H -1.353 -0.330 2.385", "H 2.333 -0.322 0.784", "H -2.754 -1.150 0.194", "H 0.838 -1.054 -2.655", "H -1.494 2.157 0.863", "H -2.306 0.347 0.035", "H 0.644 3.586 -1.025", "H -2.672 2.568 -0.074", "H -0.954 -2.262 -2.472", "H -0.476 -2.844 2.130", "H -0.208 -3.705 0.878", "H 2.148 0.163 -3.103", "H 0.974 0.569 -2.086"]}, "run_times": ["search by a learned potential (OrbMol-v2) plus a model of solvation (28 atoms): 917 s on 32 vCPUs (AMD EPYC).", "convergence of saddles, with the descents to their ends, by B3LYP-D4 in C-PCM water, in PySCF, 10 runs (28 atoms): 205 to 1,059 s each on 16 vCPUs (AMD EPYC, Intel Xeon).", "relaxation of the lowest candidates by B3LYP-D4 in C-PCM water, in PySCF, 9 runs (28 atoms): 59 to 674 s each on 16 vCPUs (AMD EPYC, Intel Xeon).", "search by a learned potential (OrbMol-v2) plus a model of solvation, 8 runs (11 to 28 atoms): 66 to 1,093 s each on 16 vCPUs (AMD EPYC, Intel Xeon).", "vibrations by B3LYP-D4 in C-PCM water, in PySCF, 12 runs (28 atoms): 577 to 1,500 s each on 32 vCPUs (AMD EPYC, Intel Xeon).", "def2-TZVPD single points in PySCF, in four functionals in SMD water, and in ωB97M-V also in C-PCM and a vacuum, 16 runs (28 atoms): 613 to 1,136 s each on 8 vCPUs (AMD EPYC, Intel Xeon).", "relaxation of the lowest candidates by B3LYP-D4 in C-PCM water, in PySCF, 5 runs (3 to 17 atoms): 16 to 276 s each on 4 vCPUs (AMD EPYC, Intel Xeon).", "vibrations by B3LYP-D4 in C-PCM water, in PySCF, 3 runs (3 to 11 atoms): 7 to 233 s each on 4 vCPUs (AMD EPYC).", "vibrations by B3LYP-D4 in C-PCM water, in PySCF, 3 runs (16 to 17 atoms): 212 to 218 s each on 16 vCPUs (AMD EPYC).", "def2-TZVPD single points in PySCF, in four functionals in SMD water, and in ωB97M-V also in C-PCM and a vacuum, 6 runs (3 to 17 atoms): 17 to 398 s each on 4 vCPUs (AMD EPYC, Intel Xeon).", "search by a learned potential (OrbMol-v2) plus a model of solvation, 2 runs (3 to 8 atoms): 12 to 161 s each on 4 vCPUs (AMD EPYC).", "relaxation of the lowest candidates by B3LYP-D4 in C-PCM water, in PySCF, 5 runs (16 atoms): 119 to 632 s each on 8 vCPUs (AMD EPYC, Intel Xeon)."]}